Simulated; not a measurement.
{"formula": "HfVO4", "space_group": "C2/m", "property": "lattice thermal conductivity", "of": {"temperature_K": 300}, "method": {"name": "the phonons' Boltzmann equation with three-phonon, four-phonon and isotope scattering but none by spins, and wave-like tunnelling between branches, on forces from r²SCAN+U", "program": "The DFT code, phono3py 4.13 and FourPhonon 1.3, with our own scripts for the force constants", "known_error": "In our test of r²SCAN near 300 K on 44 crystals that are bonded in three dimensions, it lay typically 13% above single crystals' measured values and 50% above polycrystals', and one in ten was off by a factor of 2. None of those was a metal or a magnet, or held hydrogen."}, "notes": ["The crystal is taken as perfectly ordered, and any mixing of its elements on one kind of site, as in a solid solution, would usually lower the conductivity, and greatly if their masses differ widely.", "The conductivity is a mean over directions, for the perfect lattice as it is at 0 K, whether or not that survives to this temperature.", "The force constants were fitted to the forces in 118 randomly displaced supercells, with Born charges found by perturbation theory with PBEsol+U, on the crystal as relaxed in that, with a U of 2.4 eV on V.", "The forces are those of the ferromagnetic state that was calculated, at 0 K. Heat that the spins carry is left out, and so is their scattering of phonons. That scattering would lower the lattice's part, above all where the spins are disordered. In our test at 300 K, MnF₂, MnO and MnTe, and NiO and Fe₂O₃ with a U, came out at 0.7 to 1.4 times their measured conductivities, but Cr₂O₃ at 3.4 times.", "The strongest bonds set the cubic forces' share, which says little of a loosely held atom.", "The carriers' medians are weighted by the heat that each mode carries, and that of the free path needn't be the product of the other two. These medians follow whichever modes still carry the heat, so more scattering can raise them.", "Branches are counted from the lowest at each wavevector.", "The phonons' mesh has 910 wavevectors, and a listed mode's share of the heat is that of all its equivalent wavevectors together. The modes nearest Γ also stand for the longer waves that the mesh misses, so their shares, and those of the lowest frequencies, depend on the mesh.", "Tunnelling between branches is in the conductivity, and is left out of the shares of the heat and of the medians.", "The grains' walls are taken to scatter every phonon. The values by axis within one grain have the bulk crystal's tunnelling.", "The heat capacity and the diffusivity too are the vibrations' alone.", "Wavevectors q are in the reciprocal axes of the conventional cell.", "The values leave out spin–orbit coupling.", "The remaining notes are on the crystal's structure and ground state.", "r²SCAN+U can choose the wrong magnetic order, or give one to a crystal that really has none.", "A U can give moments to a compound with one d electron that really has none, as it does the metal SrVO₃, and VO₂, whose ions really pair."], "caution": "The crystal's structure or ground state is in some doubt; see the notes after the results.", "values": {"conductivity_W_per_m_K": 7.5, "conductivity_by_axis_W_per_m_K": {"a": 6.9, "b": 9.8, "c": 6.0}, "principal_conductivities_W_per_m_K": [5.5, 7.1, 9.8], "isotopically_pure_conductivity_W_per_m_K": 7.5, "conductivity_in_100_nm_grains_W_per_m_K": 4.7, "conductivity_by_axis_within_one_100_nm_grain_W_per_m_K": {"a": 4.3, "b": 6.6, "c": 3.6}, "frequency_below_which_heat_is_carried_in_100_nm_grains_cm-1": {"50%": 75, "90%": 308}, "percent_of_heat_by_the_lowest_three_branches_in_100_nm_grains": 65, "lattice_thermal_diffusivity_mm2_per_s": 3.1, "isochoric_heat_capacity_MJ_per_m3_K": 2.38, "heat_carriers": {"median_free_path_nm": 55, "median_speed_km_per_s": 2.8, "median_lifetime_ps": 15, "percent_of_heat_capacity_that_carries_half_the_heat": 0.95}, "frequency_below_which_heat_is_carried_cm-1": {"50%": 55, "90%": 207}, "percent_of_heat_by_frequency_cm-1": {"0 to 50": 43, "50 to 100": 35, "100 to 150": 8, "150 to 200": 3, "200 to 250": 2, "250 to 300": 2, "300 to 350": 2, "over 350": 5}, "percent_of_heat_by_branch": {"1": 35, "2": 29, "3": 14, "4": 5, "5": 3, "6": 1, "7 to 36": 13}, "modes_that_carry_the_most_heat": [{"branch": 2, "at": "q = (0, 1/13, 0)", "equivalent_wavevectors": 2, "frequency_cm-1": 18, "speed_km_per_s": 2.8, "lifetime_ps": 210, "percent_of_heat": 2.7}, {"branch": 2, "at": "q = (1/5, 1/13, 0)", "equivalent_wavevectors": 4, "frequency_cm-1": 29, "speed_km_per_s": 3.5, "lifetime_ps": 65, "percent_of_heat": 2.0}, {"branch": 2, "at": "q = (0, 0, 1/7)", "equivalent_wavevectors": 2, "frequency_cm-1": 19, "speed_km_per_s": 2.5, "lifetime_ps": 190, "percent_of_heat": 1.9}, {"branch": 1, "at": "q = (1/5, 1/13, 0)", "equivalent_wavevectors": 4, "frequency_cm-1": 23, "speed_km_per_s": 2.9, "lifetime_ps": 80, "percent_of_heat": 1.7}, {"branch": 1, "at": "q = (0, 1/13, 0)", "equivalent_wavevectors": 2, "frequency_cm-1": 15, "speed_km_per_s": 2.4, "lifetime_ps": 180, "percent_of_heat": 1.6}, {"branch": 3, "at": "q = (1/5, 0, 0)", "equivalent_wavevectors": 2, "frequency_cm-1": 34, "speed_km_per_s": 6.2, "lifetime_ps": 36, "percent_of_heat": 1.6}, {"branch": 2, "at": "q = (1/5, 0, 0)", "equivalent_wavevectors": 2, "frequency_cm-1": 14, "speed_km_per_s": 3.0, "lifetime_ps": 140, "percent_of_heat": 1.5}, {"branch": 1, "at": "q = (1/5, 0, −1/7)", "equivalent_wavevectors": 2, "frequency_cm-1": 20, "speed_km_per_s": 2.6, "lifetime_ps": 140, "percent_of_heat": 1.4}], "heat_capacity_weighted_anharmonic_linewidth_percent_of_frequency": 2.3, "cubic_forces_at_classical_thermal_displacements_percent_of_harmonic": 14, "four_phonon_percent_of_heat_carrying_phonons_scattering": 8, "tunnelling_percent_of_conductivity": 4}, "structure": {"cell": {"a": 12.716, "b": 3.86, "c": 6.651, "beta": 107.37}, "sites": [["Hf", "4i", 0.105, 0, 0.2097], ["V", "4i", 0.1952, 0, 0.7931], ["O", "4i", 0.0605, 0, 0.8788], ["O", "4i", 0.1287, 0, 0.5346], ["O", "4i", 0.265, 0, 0.1409], ["O", "4i", 0.3465, 0, 0.7681]], "relaxed_in": "r²SCAN+U (U = 1 eV on V)", "starting_structure": "a calculated one from the Alexandria database"}, "ground_state": {"method": "r²SCAN+U", "program": "dft", "energy_above_hull_meV_per_atom": 48, "magnetic_order": "ferromagnetic", "kind_of_order_is_decided_in_this_method": false}, "notes_on_the_results": {"notes": ["The direction of the lowest principal value lies 18° from the normal to a and b.", "The conductivity would be 8% higher without four-phonon scattering, and 1% lower in the relaxation-time approximation.", "Our own correction for the longest sound waves, which phono3py's mesh samples poorly, gives 12% of the conductivity.", "Tunnelling isn't calculated again for the mean values without four-phonon scattering, with one isotope of each element and in grains, but is held at 0.33 W/(m K).", "By the fitted force constants, the lowest optical mode at Γ is 85 cm⁻¹, moving the atoms mostly along b, with 88% of its kinetic energy on Hf; and the lowest mode of the waves that double the cell, at the zone-boundary point q = (1, 0, 0), is 37 cm⁻¹, moving the atoms mostly along b, with 60% of its kinetic energy on Hf, 23% on O and 17% on V. Under 40 cm⁻¹ the fit can be off by tens of cm⁻¹, and can hide a weak instability.", "A separate calculation of its harmonic spectrum, by frozen waves, found no imaginary mode at its own wavevectors.", "The remaining notes are on the crystal's structure and ground state.", "The magnetic order is undecided, since the lowest states are too close to rank with confidence.", "The gap depends on the order: in r²SCAN+U and on the same k-points, another state, with opposed spins and no net moment, has a gap that is 0.19 eV wider."]}, "run_times": {"this_property": ["Drawing of randomly displaced supercells: 2 s on 4 vCPUs (Intel Xeon).", "r²SCAN+U single point, 122 runs (spin-polarised): from 19 s (36 atoms, 12 k-points) to 2.0 min (60 atoms, 32 k-points) on 16 vCPUs (AMD EPYC), summing to 83 min.", "PBEsol+U single point, 5 runs (12 atoms, spin-polarised): from 8 s (36 k-points, light settings) to 26 s (240 k-points) on 4 vCPUs (AMD EPYC), summing to 63 s.", "PBEsol+U search for the lowest filling of the orbitals, 2 runs (12 atoms, 16 k-points, spin-polarised, light settings): 6 to 16 s each on 4 vCPUs (AMD EPYC).", "PBEsol+U relaxation (12 atoms, 72 k-points, spin-polarised, 7 steps): 14 s on 16 vCPUs (AMD EPYC).", "PBEsol+U single point with band energies, 3 runs (12 atoms, 240 k-points, spin-polarised): from 12 s (bands at 45 k-points) to 17 s (bands at 140 k-points) on 16 vCPUs (AMD EPYC), summing to 41 s.", "PBEsol+U DFPT permittivity and Born charges with their ground state (12 atoms, 144 k-points, 576-point k-mesh for the field's response in a reduced basis, spin-polarised): 3.9 min on 16 vCPUs (AMD EPYC).", "phono3py and FourPhonon, phonon Boltzmann transport with three-phonon scattering and randomly sampled four-phonon processes, after a fit of force constants to given forces (12 atoms, 910 three-phonon q-points): 7.3 min on 16 vCPUs (AMD EPYC).", "Together these used 25 vCPU-hours."]}}